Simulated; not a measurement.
{"formula": "Sr2YAu2", "space_group": "P4/mbm", "property": "relaxed structure and formation energy", "method": {"name": "r²SCAN", "program": "our DFT code", "known_error": "On alloys and other crystals with few anions or none in our tests, it missed measured formation enthalpies by 0.05 eV per atom and volumes by 1.5% on average. Its competing phases and elements may have used any of our builds. Put on one zero, their energies agreed within 0.13 meV per atom in nine of ten, but about one magnetic run in fifty ended in another state."}, "notes": ["A learned potential took the relaxation's first steps, and DFT finished it. No distortion of lower symmetry was looked for, except any that an order of spins or orbitals brings, so the crystal may be unstable against one.", "The values with spin–orbit coupling rest on a further run, with no atom moved. All the others leave it out. In our tests on six compounds, our DFT code and VASP differed by 0.01 eV per atom on average in the coupling's effect on the formation energy.", "The hull is built from a list of measured and predicted phases of these elements, in the same method. Most of those were relaxed by a learned potential and then loosely by DFT, which in a few left the potential's cell as it was.", "In our tests the cohesive energies of 22 transition metals missed by 0.4 eV per atom on average, and a compound carries its elements' errors in proportion.", "The states at the Fermi level are averaged over about 0.1 eV.", "The formation energy is relative to fcc Sr (ferromagnetic in r²SCAN, unlike the real metal; the moments lower that metal by about 8 meV per Sr atom), hcp Y (ferromagnetic in r²SCAN, unlike the real metal; the moments lower that metal by about 40 meV per Y atom) and fcc Au.", "Our list of phases has no other structure of this formula, so none was compared."], "values": {"formation_energy_eV_per_atom": -0.639, "energy_above_hull_meV_per_atom": 98, "cohesive_energy_eV_per_atom": 3.55, "band_gap_eV": 0.0, "states_at_fermi_level_per_eV_per_atom": 0.65, "unenhanced_sommerfeld_coefficient_mJ_per_K2_per_mol_of_atoms": 1.54, "density_g_per_cm3": 7.34, "volume_Å3_per_atom": 29.77, "magnetic_order": "none", "formation_energy_with_spin_orbit_eV_per_atom": -0.65, "band_gap_with_spin_orbit_eV": 0.0, "states_at_fermi_level_with_spin_orbit_per_eV_per_atom": 0.67, "dimensions_of_bonding": 3, "is_polar": false, "nearest_neighbours_Å": {"Y–Au": 3.1, "Sr–Au": 3.23}, "neighbours": {"Sr": "6 Au (2 at 3.23 and 4 at 3.36 Å), 1 Sr at 3.72 Å and 4 Y at 3.79 Å", "Y": "4 Au at 3.10 Å and 8 Sr at 3.79 Å [distorted cuboctahedron]", "Au": "2 Y at 3.10 Å, 1 Au at 3.12 Å and 6 Sr (2 at 3.23 and 4 at 3.36 Å)"}, "lowest_mixture_of_other_formulas": [{"formula": "Sr2Au", "space_group": "Pbca", "share_of_atoms": 0.6, "formation_energy_eV_per_atom": -0.59, "structure_is_by_analogy": true}, {"formula": "YAu", "space_group": "Cmcm", "share_of_atoms": 0.4, "formation_energy_eV_per_atom": -0.957, "structure_is_from": "the Materials Project"}], "energy_above_that_mixture_meV_per_atom": 98}, "structure": {"cell": {"a": 8.013, "c": 4.637}, "sites": [["Sr", "4g", 0.1642, 0.6642, 0], ["Y", "2b", 0, 0, 0.5], ["Au", "4h", 0.3621, 0.8621, 0.5]], "relaxed_in": "r²SCAN", "before_relaxation": {"source": "a calculated one from the Alexandria database", "space_group": "P4/mbm", "cell": {"a": 8.067, "c": 4.657}, "sites": [["Sr", "4g", 0.1643, 0.6643, 0], ["Y", "2b", 0, 0, 0.5], ["Au", "4h", 0.3606, 0.8606, 0.5]]}}, "notes_on_the_results": {"notes": ["No lower state came from starting with parallel or opposed spins."]}, "run_times": {"relaxation_and_ground_state": ["The learned potential PET-MAD, first guess at the structure, which DFT may not use (10 atoms): 13 s on 4 vCPUs (AMD EPYC).", "Our DFT code, r²SCAN single point, 7 runs (10 atoms): from 14 s (300 k-points) to 31 s (128 k-points, spin-polarised, light settings) on 4 vCPUs (Intel Xeon), summing to 2.6 min.", "Our DFT code, r²SCAN single point, 3 runs (20 atoms, 64 k-points, spin-polarised, light settings): 12 to 20 s each on 16 vCPUs (AMD EPYC), summing to 45 s.", "Our DFT code, r²SCAN relaxation (10 atoms, 128 k-points, 6 steps): 8 s on 16 vCPUs (AMD EPYC).", "Our DFT code, r²SCAN single point with band energies (10 atoms, 160 k-points, bands at 98 k-points): 17 s on 16 vCPUs (Intel Xeon).", "Our DFT code, r²SCAN single point with density of states (10 atoms, 64 k-points, 512-point k-mesh for the density of states): 36 s on 4 vCPUs (Intel Xeon).", "Our DFT code, r²SCAN+SOC single point with density of states (10 atoms, 64 k-points, 512-point k-mesh for the density of states): 42 s on 16 vCPUs (Intel Xeon).", "Together these used 44 vCPU-minutes."]}}